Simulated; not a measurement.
{"formula": "Mg4Ag2Ga3", "space_group": "C2/m", "property": "relaxed structure and formation energy", "method": {"name": "r²SCAN", "program": "dft", "known_error": "On alloys and other crystals with few anions or none in our tests, it missed measured formation enthalpies by 0.05 eV per atom and volumes by 1.5% on average. Its competing phases and elements may have used any of our builds. Put on one zero, their energies agreed within 0.13 meV per atom in nine of ten, but about one magnetic run in fifty ended in another state."}, "notes": ["The hull is built from a list of measured and predicted phases of these elements, in the same method. Most of those were relaxed by a learned potential and then loosely by DFT, which in a few left the potential's cell as it was.", "In our tests the cohesive energies of 22 transition metals missed by 0.4 eV per atom on average, and a compound carries its elements' errors in proportion.", "The states at the Fermi level are averaged over about 0.1 eV.", "A label such as Mg1 counts that element's sites, in the structure's order.", "The formation energy is relative to hcp Mg, fcc Ag and α-Ga.", "Our list of phases has no other structure of this formula, so none was compared."], "values": {"formation_energy_eV_per_atom": -0.104, "energy_above_hull_meV_per_atom": 78, "cohesive_energy_eV_per_atom": 2.45, "band_gap_eV": 0.0, "states_at_fermi_level_per_eV_per_atom": 0.29, "unenhanced_sommerfeld_coefficient_mJ_per_K2_per_mol_of_atoms": 0.69, "density_g_per_cm3": 5.28, "volume_Å3_per_atom": 18.25, "magnetic_order": "none", "dimensions_of_bonding": 3, "is_polar": false, "nearest_neighbours_Å": {"Ga–Ga": 2.65, "Mg–Ga": 2.81, "Ag–Ga": 2.86}, "neighbours": {"Mg1": "6 Ga at 2.81 to 2.98 Å, 3 Ag (2 at 2.87 and 1 at 2.88 Å) and 3 Mg (1 at 3.08 and 2 at 3.11 Å) [cuboctahedron]", "Mg2": "4 Ga (2 at 2.84, 1 at 2.93 and 1 at 3.02 Å), 4 Ag (1 at 2.92, 2 at 2.94 and 1 at 3.11 Å) and 4 Mg (2 at 3.06 and 2 at 3.11 Å) [cuboctahedron]", "Ag": "5 Ga (1 at 2.86, 2 at 2.92 and 2 at 3.23 Å) and 7 Mg at 2.87 to 3.11 Å [cuboctahedron]", "Ga1": "8 Mg (2 at 2.81, 4 at 2.84 and 2 at 3.02 Å) and 4 Ag at 3.23 Å [cuboctahedron]", "Ga2": "3 Ga (1 at 2.65 and 2 at 3.12 Å), 3 Ag (1 at 2.86 and 2 at 2.92 Å) and 6 Mg at 2.86 to 2.98 Å [cuboctahedron]"}, "lowest_mixture_of_other_formulas": [{"formula": "MgAg", "space_group": "Pm-3m", "share_of_atoms": 0.444, "formation_energy_eV_per_atom": -0.211, "structure_is_from": "the Materials Project"}, {"formula": "MgGa2", "space_group": "P6_3/mmc", "share_of_atoms": 0.333, "formation_energy_eV_per_atom": -0.149, "structure_is_from": "the Materials Project"}, {"formula": "MgGa", "space_group": "Cmcm", "share_of_atoms": 0.222, "formation_energy_eV_per_atom": -0.173, "structure_is_by_analogy": true}], "energy_above_that_mixture_meV_per_atom": 78}, "structure": {"cell": {"a": 9.013, "b": 4.336, "c": 8.651, "beta": 103.7}, "sites": [["Mg", "4i", 0.0255, 0, 0.3301], ["Mg", "4i", 0.3444, 0, 0.104], ["Ag", "4i", 0.3036, 0, 0.7591], ["Ga", "2a", 0, 0, 0], ["Ga", "4i", 0.35, 0, 0.4438]], "relaxed_in": "r²SCAN", "before_relaxation": {"source": "a calculated one from the Alexandria database", "space_group": "C2/m", "cell": {"a": 8.422, "b": 4.627, "c": 8.846, "beta": 96.03}, "sites": [["Mg", "4i", 0.0066, 0, 0.326], ["Mg", "4i", 0.3351, 0, 0.1143], ["Ag", "4i", 0.3288, 0, 0.7883], ["Ga", "2a", 0, 0, 0], ["Ga", "4i", 0.3371, 0, 0.4685]]}}, "notes_on_the_results": {"notes": ["DFT reaches this structure both by itself and after a learned potential has taken the relaxation's first steps. No distortion of lower symmetry was looked for, except any that an order of spins or orbitals brings, so the crystal may be unstable against one.", "No moments survive from a start with parallel spins."]}, "run_times": {"relaxation_and_ground_state": ["The learned potential PET-MAD, first guess at the structure, which DFT may not use (9 atoms): 9 s on 4 vCPUs (AMD EPYC).", "r²SCAN single point, 3 runs (9 atoms): from 8 s (200 k-points, light settings) to 10 s (64 k-points, spin-polarised) on 4 vCPUs (AMD EPYC), summing to 27 s.", "r²SCAN single point, 2 runs (9 atoms): 7 s (200 k-points, spin-polarised, light settings) and 9 s (576 k-points) on 16 vCPUs (AMD EPYC).", "r²SCAN relaxation, 5 runs (9 atoms): from 8 s (96 k-points, 4 steps) to 22 s (256 k-points, 12 steps) on 16 vCPUs (AMD EPYC), summing to 70 s.", "r²SCAN single point with band energies (9 atoms, 288 k-points, bands at 368 k-points): 11 s on 16 vCPUs (AMD EPYC).", "Together these used 28 vCPU-minutes."]}}